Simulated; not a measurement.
{"property": "formation energy and charge levels of a defect in a 2D semiconductor or insulator", "host": "monolayer MoS₂ (2H) under 4% biaxial tension", "formula": "MoS2", "defect": "H on a site of S", "symbol": "H_S", "series": ["Atoms on a site of S, in monolayer MoS₂ under 4% biaxial tension, with what is put in changing", "H_S in monolayer MoS₂, with the biaxial strain changing"], "method": "Plane-wave PAW DFT in our DFT code, on a free-standing monolayer that repeats only in its plane, with no symmetry and no vibrations. r²SCAN+rVV10 made 87 rough relaxations in a cell of 48 sites at one k-point, from different sites, remade bonds, random moves and net spins, and from the lowest neutral shapes among 120 relaxations in a learned potential. The search had no starts from the learned potential PET-MAD. In 3,051 other cases its starts gave a neutral form over 0.1 eV (4% of a typical gap) below the other first starts' in 1.0%, and such a form of another defect in 2.4%. That test covered only neutral states. r²SCAN+rVV10 relaxed the lowest few at each charge in the main cell of 108 sites at Γ, and HSE06, which has no dispersion here, relaxed the lowest few of those, and each charge's shape at the next. r²SCAN+rVV10 also tried HSE06's lowest. rev-vdW-DF2 relaxed only r²SCAN+rVV10's lowest, or failing that HSE06's. Each of these three functionals has its own lattice, which is strained and held. Forces were brought under 0.025 eV/Å. The charges from −2 to +2 were tried. The screened hybrid is a single point on HSE06's structure. It is r²SCAN with a share of exact exchange that follows the sheet's calculated screening, from 5% at short range to 100% at long range. Spin–orbit coupling is only in the values that name it, which are single points with any moment along the normal. Each listed charge's lowest state in the main cell was tested by our DFT code's search for lower electronic states. A charged cell is corrected to a lone defect by our own form of the dielectric-slab correction (after Komsa and others, Phys. Rev. X 4, 031044), with r²SCAN+rVV10's static polarisabilities and the far atoms' potentials.", "lab_check_and_known_error": "This kind missed its lab check for levels, sites and ionisation energies, and passed it for the type of doping. The levels were measured by tunnelling in Mo and W dichalcogenides on substrates, while these sheets are free, and are themselves uncertain by 0.1 to 0.35 eV. With spin–orbit shifts added, HSE06's one-electron levels missed 21 measured depths by 0.30 eV on average (14% of the gap, against a mark of 10%), mostly by being shallower, and ordered 87% of clearly different pairs rightly. Its charge transition levels missed 12 by 0.29 eV (15%), the screened hybrid's by 0.27 (14%), and both ordered only 55% rightly. HSE06 had the measured type of doping in 24 of 26 cases, and the site, shape or spin in 10 of 14, some of them measured on thicker crystals, and two hosts' ionisation energies missed by 3% on average. Before doubtful measurements were set aside those were 25 of 29, 10 of 15 and, for three hosts, 6%. No formation energy was checked against a measurement. In r²SCAN+rVV10, and mostly in Mo and W dichalcogenides, a cell about twice as large moved formation energies and levels by 0.02 eV on average (under 1% of the mean energy or gap), though a shallow carrier's can move by 0.2. In that functional VASP repeated 49 formation energies to 0.02 eV on average (0.7% of their mean size), and 99 levels to under 0.01 eV (0.3% of the gap). In 59 cases from across this kind, a search with three times the starts found an HSE06 state that was over 0.1 eV lower (4% of a typical gap) at 10 of 195 charges, by up to 0.85 eV, though at none in a Mo or W dichalcogenide.", "definitions": "A defect counts as named while its guests stay near their sites and no other atom leaves its own by most of a bond. Other defects of the same atoms, such as swaps, weren't searched in full. Charge transition levels are thermodynamic, between the lowest shapes and spins found at each charge, and include the weakly screened energy of charging a sheet in vacuum. Of the band gaps, only the screened hybrid's and G₀W₀'s have that energy too, so a level just beyond another method's edge (a negative depth) can be inside a free sheet's gap. The screened hybrid's depths can be a few tenths of an eV too large, as its gap is mostly wider than G₀W₀'s and lacks spin–orbit coupling. A substrate or a dielectric would narrow the gap, and make donors and acceptors shallower. A carrier spreads over the cell if its mean weight on the outer half of the atoms is over 60% of that on all. A charge that is only such a carrier isn't counted, and a method that doesn't hold a charge has no value for its levels. A defect that is positive at mid-gap acts as a donor, and one that is negative as an acceptor, while a neutral one may still be a deep trap. There two charges are given where a level lies within 0.1 eV, and a neutral defect's spread carrier counts as given up. The screening length is 2π times the in-plane polarisability. One-electron levels are Kohn–Sham eigenvalues above that method's valence band, aligned by the far atoms with no charge correction. They're among the ten bands on either side of the last filled one, less those that spread over the cell. Without spin or spin–orbit coupling each holds two electrons. HSE06's solid reservoirs have r²SCAN+rVV10's cells, which are scaled to its own minimum unless they hold layers, chains or molecules. In a limit that is rich in one of the host's elements, the monolayer sets the other's, and no further compound is considered. A method in which the monolayer is unstable against its elements has no such limits. Heights count from the bent sheet, and nearest atoms are in Å from the defect's middle, with z along the normal. Moments are Hirshfeld's. A small v is a vacancy.", "notes": ["At the charge +2, r²SCAN+rVV10 didn't hold a further hole at the defect.", "At the charge -2, HSE06 didn't hold a further electron at the defect.", "In HSE06 the charge +1 is stable over less than 0.15 eV, which is within the method's error."], "host_values": {"lattice_constants_Å": {"HSE06": [3.276], "r²SCAN+rVV10": [3.299], "rev-vdW-DF2": [3.297]}, "bonds_in_HSE06_Å": {"Mo–S": [2.42]}, "band_gap_eV": {"HSE06": 1.29, "screened hybrid": 1.76, "r²SCAN+rVV10": 0.88, "rev-vdW-DF2": 0.9, "r²SCAN+rVV10 with spin–orbit coupling": 0.88}, "valence_band_from_the_vacuum_eV": {"HSE06": -6.16, "screened hybrid": -6.36, "r²SCAN+rVV10": -5.9, "rev-vdW-DF2": -5.94, "r²SCAN+rVV10 with spin–orbit coupling": -5.9}, "static_screening_length_in_r²SCAN+rVV10_Å": 46.4, "formation_energy_eV_per_formula_unit": {"HSE06": -2.77, "r²SCAN+rVV10": -2.63, "rev-vdW-DF2": -2.54}}, "formation_energy_when_neutral_eV": {"from H₂ gas and α-S": {"HSE06": 2.81, "r²SCAN+rVV10": 2.9, "rev-vdW-DF2": 2.92}, "on the two limits": "They are lower bounds, since a guest's own compounds with the host's elements may form first, which can raise them by several eV.", "Mo-rich, with H from H₂ gas": {"HSE06": 1.42, "r²SCAN+rVV10": 1.59, "rev-vdW-DF2": 1.65}, "S-rich, with H from H₂ gas": {"HSE06": 2.81, "r²SCAN+rVV10": 2.9, "rev-vdW-DF2": 2.92}}, "charge_with_the_Fermi_level_at_mid_gap": {"HSE06": "0", "screened hybrid": "0", "r²SCAN+rVV10": "0", "rev-vdW-DF2": "0"}, "charges_stable_within_the_gap": {"HSE06": [1, 0, -1], "screened hybrid": [1, 0, -1]}, "charge_transition_levels": [{"transition": "(+1/0)", "from_the_vacuum_eV": {"HSE06": -6.06, "screened hybrid": -6.0, "r²SCAN+rVV10": -6.0, "rev-vdW-DF2": -5.91, "r²SCAN+rVV10 with spin–orbit coupling": -5.99}, "above_the_valence_band_eV": {"HSE06": 0.09, "screened hybrid": 0.37, "r²SCAN+rVV10": -0.09, "rev-vdW-DF2": 0.03, "r²SCAN+rVV10 with spin–orbit coupling": -0.09}, "below_the_conduction_band_eV": {"HSE06": 1.19, "screened hybrid": 1.39, "r²SCAN+rVV10": 0.97, "rev-vdW-DF2": 0.87, "r²SCAN+rVV10 with spin–orbit coupling": 0.97}}, {"transition": "(0/-1)", "from_the_vacuum_eV": {"HSE06": -5.07, "screened hybrid": -5.02, "r²SCAN+rVV10": -5.02, "rev-vdW-DF2": -4.95, "r²SCAN+rVV10 with spin–orbit coupling": -5.02}, "above_the_valence_band_eV": {"HSE06": 1.08, "screened hybrid": 1.34, "r²SCAN+rVV10": 0.88, "rev-vdW-DF2": 0.99, "r²SCAN+rVV10 with spin–orbit coupling": 0.88}, "below_the_conduction_band_eV": {"HSE06": 0.2, "screened hybrid": 0.42, "r²SCAN+rVV10": 0.0, "rev-vdW-DF2": -0.09, "r²SCAN+rVV10 with spin–orbit coupling": 0.0}}], "agreement_of_the_methods": "HSE06, r²SCAN+rVV10 and rev-vdW-DF2 agree on the sign of the formation energy from the elements, and span 0.11 eV, or 4% of the largest. HSE06, screened hybrid, r²SCAN+rVV10 and rev-vdW-DF2 agree on its charge at mid-gap. From the vacuum, the 4 functionals' (+1/0) levels span 0.15 eV, or 12% of HSE06's gap. From the vacuum, the 4 functionals' (0/-1) levels span 0.12 eV, or 9% of HSE06's gap.", "states": [{"charge": 1, "method": "HSE06", "net_spin_μB": 0, "structure": "One H lies 0.54 Å inwards from a site of S, with 3 Mo at 2.09 (×2) and 2.11 Å.", "Bader_charges_e": ["H -0.42"], "one_electron_levels_in_the_gap_eV": {"HSE06": ["0.95 (×2): empty, 67% on Mo, 26% on S, 7% on H"], "r²SCAN+rVV10 with spin–orbit coupling": ["0.43 (×2): empty", "0.46 (×2): empty"]}, "charge_correction_eV": 0.7, "nearest_atoms": ["H 0.00 0.00 0.95", "Mo -1.60 0.93 -0.03", "Mo 0.01 -1.86 -0.03", "Mo 1.62 0.93 -0.03", "S 0.01 0.00 -1.55", "S 1.62 -2.79 1.49", "S -1.60 2.79 1.49", "S 1.62 2.79 1.49", "S -3.22 0.00 1.49", "S 3.23 0.00 1.48", "S -1.61 -2.79 1.49"]}, {"charge": 0, "method": "HSE06", "net_spin_μB": 1, "structure": "One H lies 0.48 Å inwards and 0.57 Å sideways from a site of S, with 2 Mo at 1.93 Å. From it, that site's other neighbours are 1 Mo at 2.79 Å.", "largest_moments_μB": ["Mo 0.87"], "Bader_charges_e": ["H -0.39"], "one_electron_levels_in_the_gap_eV": {"HSE06": ["1.13: up, empty, 74% on Mo, 21% on S, 5% on H", "1.19: down, empty, 76% on Mo, 20% on S"], "r²SCAN+rVV10 with spin–orbit coupling": ["0.04: filled", "0.66: empty", "0.72: empty"]}, "nearest_atoms": ["H 0.00 0.00 1.01", "Mo 1.15 1.16 -0.02", "Mo -0.43 -1.57 -0.02", "Mo -2.21 1.27 -0.14", "S -0.51 0.29 -1.53", "S 1.16 -2.52 1.50", "S 2.76 0.26 1.50", "S 1.11 3.05 1.49", "S -2.09 -2.49 1.49", "S -3.74 0.31 1.45", "S -2.14 3.09 1.45", "Mo 2.77 -1.60 -0.04"], "next_states_found": [{"higher_by_eV": {"HSE06": 0.55}, "net_spin_μB": 3, "structure": "One H lies 0.58 Å inwards and 0.50 Å sideways from a site of S, with 2 Mo at 1.95 Å. From it, that site's other neighbours are 1 Mo at 2.68 Å."}]}, {"charge": -1, "method": "HSE06", "net_spin_μB": 2, "structure": "One H lies 0.58 Å inwards and 0.47 Å sideways from a site of S, with 2 Mo at 1.96 Å. From it, that site's other neighbours are 1 Mo at 2.63 Å.", "largest_moments_μB": ["Mo 0.90", "Mo 0.65", "Mo 0.64", "Mo -0.17", "Mo -0.11", "Mo -0.11"], "Bader_charges_e": ["H -0.37"], "one_electron_levels_in_the_gap_eV": {"HSE06": ["0.07: up, filled, 66% on Mo, 29% on S, 5% on H", "0.34: up, filled, 67% on Mo, 26% on S, 7% on H", "0.10: down, filled, 62% on Mo, 38% on S"], "r²SCAN+rVV10 with spin–orbit coupling": ["0.08: filled", "0.21: filled", "0.45: filled"]}, "charge_correction_eV": 0.69, "nearest_atoms": ["H 0.00 0.00 0.89", "Mo 1.24 1.15 -0.09", "Mo -0.38 -1.65 -0.09", "S -0.42 0.24 -1.58", "Mo -2.10 1.21 -0.13", "S 2.84 0.22 1.47", "S 1.23 -2.57 1.47", "S 1.20 3.01 1.47", "S -2.01 -2.54 1.47", "S -2.04 3.03 1.46", "S -3.65 0.25 1.46", "Mo 2.89 -1.67 -0.03"], "next_states_found": [{"higher_by_eV": {"HSE06": 0.08}, "net_spin_μB": 0, "structure": "One H lies 0.55 Å inwards and 0.59 Å sideways from a site of S, with 2 Mo at 1.94 Å. From it, that site's other neighbours are 1 Mo at 2.79 Å. Its moments are opposed (a broken-symmetry state), so this isn't a true gap between multiplets."}]}], "run_times": ["r²SCAN+rVV10 single point in our DFT code (48 atoms): 20 s on 4 vCPUs (AMD EPYC).", "r²SCAN+rVV10 rough relaxations of the search, up to eight in turn, in our DFT code, 21 runs (48 atoms): 62 to 1,854 s each on 4 vCPUs (AMD EPYC 9755).", "relaxations with a learned potential, and not DFT (48 atoms): 3 s on one shared H100.", "r²SCAN+rVV10 single point in our DFT code, 5 runs (108 atoms): 31 to 135 s each on 16 vCPUs (AMD EPYC, AMD EPYC 9755, Intel Xeon 6975P-C).", "r²SCAN+rVV10 relaxation in our DFT code, 9 runs (108 atoms): 75 to 378 s each on 16 vCPUs (AMD EPYC 9755, Intel Xeon 6975P-C, Intel Xeon Platinum 8488C).", "HSE06 single point in our DFT code (108 atoms): 15 s on one H200.", "HSE06 relaxation in our DFT code, 10 runs (108 atoms): 12 to 46 s each on one H100.", "HSE06 search for a lower electronic state in our DFT code, 3 runs (108 atoms): 45 to 85 s each on one H100.", "r²SCAN+rVV10 search for a lower electronic state in our DFT code, 3 runs (108 atoms): 402 to 573 s each on 16 vCPUs (AMD EPYC 9755).", "screened hybrid single point in our DFT code (108 atoms): 25 s on one H200.", "screened hybrid single point with a search for a lower electronic state in our DFT code, 3 runs (108 atoms): 65 to 107 s each on one H100.", "rev-vdW-DF2 single point in our DFT code (108 atoms): 54 s on 16 vCPUs (Intel Xeon).", "rev-vdW-DF2 relaxation with a search for a lower electronic state in our DFT code, 3 runs (108 atoms): 102 to 489 s each on 16 vCPUs (AMD EPYC 9755, Intel Xeon Platinum 8488C).", "r²SCAN+rVV10 spin–orbit single point in our DFT code (108 atoms): 10 s on one H200.", "r²SCAN+rVV10 spin–orbit single point with a search for a lower electronic state in our DFT code, 3 runs (108 atoms): 24 to 44 s each on one H100."]}